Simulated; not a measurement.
{"formula": "Pm2O2(CO3)", "space_group": "Cmcm", "property": "relaxed structure and formation energy", "method": {"name": "r²SCAN", "program": "our DFT code", "known_error": "On compounds of trivalent lanthanides with 4f in the core in our tests, it missed measured volumes by 1.5% and five formation enthalpies by 0.1 eV per atom on average. Its competing phases and elements may have used any of our builds. Put on one zero, their energies agreed within 0.13 meV per atom in nine of ten, but about one magnetic run in fifty ended in another state."}, "notes": ["A learned potential took the relaxation's first steps, and DFT finished it. No distortion of lower symmetry was looked for, except any that an order of spins or orbitals brings, so the crystal may be unstable against one.", "The hull is built from a list of measured and predicted phases of these elements, in the same method. Most of those were relaxed by a learned potential and then loosely by DFT, which in a few left the potential's cell as it was.", "The density takes Pm's mass number as 145.", "A label such as O1 counts that element's sites, in the structure's order.", "The formation energy is relative to double hcp Pm, graphite and O₂ molecules.", "Pm is calculated as trivalent, with its 4f electrons held in the core, so their moment and levels are left out. Its PAW file is pslibrary's, regenerated with an added f projector that was set by agreement with VASP.", "Holding 4f in the core leaves false steps in formation energy from one lanthanide to the next. In our tests against measurement, and relative to La₂O₃, the sesquioxides in plain r²SCAN are bound too weakly by 0.4 eV for each Pr, 0.25 for Nd and 0.1 for Sm, and too strongly by up to 0.1 for Tb to Er and 0.2 for Tm. Gd's and Lu's, with 4f in the valence, are 0.15 and 0.2 too weak on that scale. The steps are smaller in alloys. The energy above the hull mostly cancels these steps. A frozen 4f shell overstates the lanthanides' contraction. In our r²SCAN tests against measured cells, insulators' volumes were typically 2% too large with Pr or Nd and 1 to 2% too small with Dy to Tm, against 0.5% too large with Y, La or Lu.", "Promethium has no stable isotope, so this crystal is radioactive.", "The gap in r²SCAN is usually too narrow, but the 4f levels that are left out, above all Pr's and Tb's, can really lie inside a wide gap, and make the real one narrower still."], "structure": {"cell": {"a": 3.893, "b": 7.009, "c": 15.562}, "sites": [["Pm", "8f", 0, 0.1646, 0.0947], ["C", "4c", 0, 0.4277, 0.25], ["O", "4c", 0, 0.2463, 0.25], ["O", "8f", 0, 0.1642, 0.5578], ["O", "8f", 0, 0.4854, 0.6769]], "relaxed_in": "r²SCAN", "before_relaxation": {"source": "a guess, made by putting other elements into another crystal's structure, and relaxing or resizing it with learned potentials", "space_group": "Cmcm", "cell": {"a": 3.891, "b": 6.993, "c": 15.575}, "sites": [["Pm", "8f", 0, 0.1648, 0.0942], ["C", "4c", 0, 0.4264, 0.25], ["O", "4c", 0, 0.2439, 0.25], ["O", "8f", 0, 0.1646, 0.5575], ["O", "8f", 0, 0.4865, 0.6766]]}}, "values": {"formation_energy_eV_per_atom": -3.0, "energy_above_hull_meV_per_atom": 0, "band_gap_eV": 4.49, "gap_is_direct": true, "least_direct_gap_eV": 4.49, "density_g_per_cm3": 5.97, "volume_Å3_per_atom": 13.27, "magnetic_order_without_4f_moments": "none", "dimensions_of_bonding": 3, "is_polar": false, "nearest_neighbours_Å": {"C–O": 1.27, "Pm–O": 2.36}, "neighbours": {"Pm": "8 O at 2.36 to 2.77 Å [distorted PmO₈ cube]", "C": "3 O (1 at 1.27 and 2 at 1.29 Å)", "O1": "1 C at 1.27 Å and 2 Pm at 2.48 Å", "O2": "4 Pm (2 at 2.36, 1 at 2.37 and 1 at 2.38 Å)", "O3": "1 C at 1.29 Å and 3 Pm (2 at 2.56 and 1 at 2.77 Å)"}, "shortest_distances_of_other_pairs_Å": {"Pm–C": 3.04, "Pm–Pm": 3.73}, "lowest_mixture_of_other_formulas": [{"formula": "Pm2(CO3)3", "space_group": "I2_13", "share_of_atoms": 0.583, "formation_energy_eV_per_atom": -2.431, "structure_is_by_analogy": true}, {"formula": "Pm2O3", "space_group": "Ia-3", "share_of_atoms": 0.417, "formation_energy_eV_per_atom": -3.675, "structure_is_from": "the Materials Project"}], "energy_above_that_mixture_meV_per_atom": -51}, "notes_on_the_results": {"notes": ["Through its 8 O, Pm shares edges with 9 Pm and 1 C, and corners with 1 Pm and 2 C. Through its 3 O, C shares edges with 2 Pm, and corners with 4 Pm.", "Another structure of this formula, one built by analogy with a form of Dy₂CO₅, in space group Ama2, lies 2 meV per atom above the crystal, which counts as a tie, and has nearly the same volume.", "The relaxed crystal is itself among the listed phases, one built by analogy with a form of Nd₂CO₅.", "No moments survive from a start with parallel spins.", "The band gap is direct, at a point near k = (0.3, 1, 0). Here k is in the reciprocal axes of the conventional cell."]}, "run_times": {"relaxation_and_ground_state": ["The learned potential PET-OMat, first guess at the structure, which DFT may not use (16 atoms): 7 s on 4 vCPUs (Intel Xeon).", "Our DFT code, r²SCAN single point, 2 runs (16 atoms): 17 s (48 k-points, spin-polarised) and 20 s (192 k-points) on 4 vCPUs (Intel Xeon).", "Our DFT code, r²SCAN relaxation (16 atoms, 48 k-points, 6 steps): 19 s on 4 vCPUs (Intel Xeon).", "Our DFT code, r²SCAN single point with band energies (16 atoms, 48 k-points, bands at 89 k-points): 15 s on 16 vCPUs (Intel Xeon).", "Our DFT code, r²SCAN single point with band energies, 2 runs (16 atoms, 48 k-points): 12 s (bands at 14 k-points) and 13 s (bands at 21 k-points) on 4 vCPUs (Intel Xeon).", "Together these used 9.9 vCPU-minutes."]}}